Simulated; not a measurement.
{"formula": "CuAuGa2S4", "space_group": "I-4", "property": "large polarons", "method": {"name": "r²SCAN, by Fröhlich's model and Feynman's solution of it, from the band masses, the Born charges and the vibrations at Γ", "program": "dft", "known_error": "In our tests on six simple semiconductors and halides, the electrons' coupling lay within 20% of the value that follows from measurements in five (listed by Devreese, arXiv:cond-mat/0004497) and was half of it in CuCl (whose measured phonon we took from memory), and holes, edges of d or f bands and compounds of Pb, Bi or Po weren't tested."}, "notes": ["Spin–orbit coupling is left out. Where an edge is made of the levels of Au, other than s levels, it can change that carrier's mass severalfold, and the other values change with the mass.", "Masses are in electron masses, at the polar phonons' energy from each band edge, and α is the Fröhlich coupling. The model leaves out short-range forces, which can trap a carrier whatever its α.", "The remaining notes are on the crystal's structure and ground state.", "r²SCAN puts Cu's and Ag's filled d levels too high, so such a compound's gap is typically 0.6 to 1.1 eV too narrow, and can close."], "caution": "Some of these results are doubtful; see the notes after them.", "structure": {"cell": {"a": 5.471, "c": 10.604}, "sites": [["Cu", "2a", 0, 0, 0], ["Au", "2c", 0, 0.5, 0.25], ["Ga", "2b", 0, 0, 0.5], ["Ga", "2d", 0, 0.5, 0.75], ["S", "8g", 0.2348, 0.2662, 0.882]], "relaxed_in": "r²SCAN", "starting_structure": "a calculated one from the Open Quantum Materials Database"}, "values": {"electron_frohlich_coupling": null, "electron_polaron_binding_meV": null, "electron_polaron_mass_m_e": null, "hole_frohlich_coupling": null, "hole_polaron_binding_meV": null, "hole_polaron_mass_m_e": null, "mean_longitudinal_polar_phonon_meV": null}, "ground_state": {"method": "r²SCAN", "program": "dft", "energy_above_hull_meV_per_atom": 60, "magnetic_order": "none"}, "notes_on_the_results": {"notes": ["A polar vibration is so soft that the coupling depends on small errors in the forces. The lowest polar one lies at 19 cm⁻¹, and its kinetic energy is 54% Au, 17% Cu, 15% Ga and 14% S. Adding (2.5 meV)² to the square of each vibration's energy changes the coupling by more than our limit of 8%.", "ε∞ is 8.10 and ε₀ is 13.4, and 1/ε∞ − 1/ε₀, as a mean over directions, is 0.0487. The longitudinal polar modes that screen most lie between 3 and 47 meV. One mean stands for them only roughly. Of all this, only ε∞ counts as a value.", "Electrons, at Γ: the conductivity mass is 0.13, and α uses ⟨√m⟩² = 0.13. Summed over the polar modes, α is 0.62, and with a mean phonon of 16 meV the length √(ħ/2mω) is 42.6 Å. The polaron is bound by 10.0 meV, and its mass is 0.15. None of these numbers for the electrons counts as a value, since they rest on that soft vibration.", "Holes, at Γ: the conductivity mass is 0.50, and α uses ⟨√m⟩² = 0.67. Summed over the polar modes, α is 1.48, and with a mean phonon of 15 meV the length √(ħ/2mω) is 19.4 Å. The polaron is bound by 22.8 meV, and its mass is 0.74. With the band's anisotropy, the coupling is taken to add to the polaron's mass as α = 1.99 would in a round band. By direction and band, the masses run from about 0.18 to 1.5 or more, so one mass stands for them only roughly. None of these numbers for the holes counts as a value, since they rest on that soft vibration.", "The lowest vibration at Γ, at 19 cm⁻¹, is too near zero to tell whether the crystal would distort.", "The stiffness against its softest strain is too small, or too uncertain, to tell whether the structure is mechanically stable.", "With so narrow a calculated gap, ε∞ and a light band's mass can be far off, and the polarons' values with them."]}, "run_times": {"this_property": ["r²SCAN DFPT Γ-point phonons, permittivity and Born charges with their ground state (8 atoms, 128 k-points, 10×10×10 k-mesh for the density and further k-points of its own for the field's response): 93 s on 16 vCPUs (Intel Xeon).", "r²SCAN DFPT Γ-point phonons with their ground state (8 atoms, 600 k-points): 84 s on 16 vCPUs (Intel Xeon).", "r²SCAN single point with band energies (8 atoms, 128 k-points, bands at 49 k-points): 12 s on 4 vCPUs (AMD EPYC).", "Together these used 48 vCPU-minutes."]}}